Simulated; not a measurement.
{"formula": "Rb3Y2TiTe6", "space_group": "C2/m", "property": "electric field gradients and quadrupole couplings", "method": {"name": "r²SCAN+rVV10", "program": "dft", "known_error": "In our tests on 74 crystals, none a known magnet or with a U, 83 quadrupole couplings lay typically 10% from the measured ones, but small ones can be far off, and in four salts with nearly degenerate d orbitals Fe's Mössbauer splittings were mostly 1.6 to 3 times too large."}, "notes": ["The gradients are for atoms at rest. Vzz is the tensor's principal value of largest size. A coupling is the size of eQVzz/h, for the isotope's tabulated quadrupole moment Q (Stone, IAEA, INDC(NDS)-0833, 2021). A site's number counts its element's sites in the structure's order.", "Spin–orbit coupling is left out, which can move the gradients at and beside Te. In our tests it moved some heavy elements' by next to nothing, and Bi's in Bi₂Se₃ by over half.", "The gradients are those of the magnetic state, whose order, uneven filling of the orbitals or slight distortion can give a site a gradient or an asymmetry that the structure's symmetry forbids. Where it makes a site's atoms differ, the largest is given. An NQR line leaves out the hyperfine field of that order, which would split it.", "The remaining notes are on the crystal's structure and ground state.", "The ground state leaves out spin–orbit coupling, which may narrow or close its gap.", "Without a U, the gap in r²SCAN+rVV10 of a compound with moments on an open d shell can be several times too narrow.", "r²SCAN+rVV10 can choose the wrong magnetic order, or give one to a crystal that really has none."], "values": {"sites": {"Rb1": {"Vzz_1e21_V_per_m2": -4.52, "asymmetry": 0.1, "isotope": "87Rb", "quadrupole_coupling_size_MHz": 14.6, "highest_NQR_line_MHz": 7.31}, "Rb2": {"Vzz_1e21_V_per_m2": -4.11, "asymmetry": 0.0, "isotope": "87Rb", "quadrupole_coupling_size_MHz": 13.3, "highest_NQR_line_MHz": 6.64}, "Y": {"Vzz_1e21_V_per_m2": 0.53, "asymmetry": 0.31}, "Ti": {"Vzz_1e21_V_per_m2": -7.7, "asymmetry": 0.56, "Vzz_axis": "at 53° to its shortest bond (to Te)", "isotope": "49Ti", "quadrupole_coupling_size_MHz": 46.0, "highest_NQR_line_MHz": 9.54}, "Te1": {"Vzz_1e21_V_per_m2": 8.88, "asymmetry": 0.19}, "Te2": {"Vzz_1e21_V_per_m2": 7.65, "asymmetry": 0.51}}}, "structure": {"cell": {"a": 7.632, "b": 13.157, "c": 8.788, "beta": 106.86}, "sites": [["Rb", "2a", 0, 0, 0], ["Rb", "4g", 0, 0.3269, 0], ["Y", "4h", 0, 0.1657, 0.5], ["Ti", "2d", 0, 0.5, 0.5], ["Te", "4i", 0.2492, 0, 0.6986], ["Te", "8j", 0.2228, 0.3425, 0.6952]], "relaxed_in": "r²SCAN+rVV10", "starting_structure": "a calculated one from the Alexandria database"}, "ground_state": {"method": "r²SCAN+rVV10", "program": "dft", "energy_above_hull_meV_per_atom": 31, "magnetic_order": "ferromagnetic"}, "run_times": {"this_property": ["r²SCAN+rVV10 single point with electric field gradients (12 atoms, 96 k-points, spin-polarised): 63 s on 16 vCPUs (Intel Xeon)."]}}